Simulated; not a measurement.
{"fragment": "CH2N", "formula": "CH2N", "covered_by": "N*, 12 in the cell, or 8.2 a nm²", "face": "θ-CuAl₂(001)", "about": "Part of a network of reactions for the thermal atomic layer deposition of CuAl2 on itself. The slab was cut from the crystal at rev-vdW-DF2's lattice (a = 6.044, c = 4.870 Å), and is 7.1 Å thick, with its lowest 55% of atoms held and Al outermost. In rev-vdW-DF2 it had the lowest surface energy of 29 endings of 9 low-index faces that aren't polar, each in its smallest cell, at chemical potentials midway between those of the film's equilibria with its two neighbouring solids. In rev-vdW-DF2's tests of this slab with Cl, CO and an adatom, a finer k-mesh than the energies' moved an energy of adsorption by up to 0.07 eV (5.8%), a wider cell (where the site was the same) by 0.02 eV (1.8%), and more held layers by 0.10 eV (8.0%), where the percentages are of those energies' mean size. The film is taken to be this form of the crystal, though it may grow in another, or be amorphous.", "method": "Plane-wave PAW DFT in our DFT code. rev-vdW-DF2 made the structures and vibrations, from starts that learned potentials proposed, and r²SCAN+rVV10, optB88-vdW and RPBE are single points on those structures. optB88-vdW is close kin to rev-vdW-DF2, so their agreement shows little. RPBE has no dispersion, so it binds large fragments too weakly, to the slab and to each other. A star marks what is adsorbed. Energies are electronic, with no zero-point energy unless they say so. PET-MAD ran with D3 dispersion. The slab is Al64Cu24, with its lowest 48 atoms held, in a cell of 1.46 nm² by 22.5 Å, with a dipole correction. Its k-mesh is 3×3 for structures and 3×3 for energies, which are extrapolated from a Gaussian smearing of 0.2 eV. Each energy had a search for lower electronic states. rev-vdW-DF2's also tested for a magnet, and the other methods have spin only where it found one. In a bond or a structure the slab's atoms are marked (s) and the layer's (l), and z is from the slab's highest atom under the layer alone. Atoms count as bonded within 1.22 times the sum of their covalent radii plus 0.1 Å, and hollows of different stacking aren't told apart. Wavenumbers are with the slab held still, so by the reduced mass the stretch of a bond to one of its atoms is too low, by up to about half where that atom is much the lighter. The layer is held still too, so the stretch of a heavy atom's bond to one of its light atoms can be several times too low. The layer's copies are spectators, and whatever the equation names is added to them. Every structure has that same count, which stay whole on the slab but are arranged anew, and its energy is taken against the layer alone, as its own search arranged it, which needn't be the lowest way. What is added can squeeze the spectators into the rest of a small cell, which can cost more than on a wide face at this coverage. Only a metal atom that is added, bare or in a complex, may bond to spectators, and not if one of its ligands is their like. Any other bond to one counts as another species, and so as another step. Whether such a layer would form, or last at a process's temperature, isn't tested here.", "the_layer_alone_in_rev-vdW-DF2": {"copies_by_their_bonds": {"N to 3 Al": 8, "N to 3 Al and 1 Cu": 4}, "it_rebuilds_the_face": "It moves atoms of the slab by up to about 1.5 Å."}, "known_errors": ["Against 9 binding energies of H, O and small molecules on Ru, Rh and Ir, derived from measurements, the mean absolute error was 0.33 eV (29% of the mean size) in rev-vdW-DF2, 0.49 (43%) in r²SCAN+rVV10, 0.33 (29%) in optB88-vdW and 0.29 (25%) in RPBE. In rev-vdW-DF2, all of them were too strong. RPBE's error is mostly that of NH₃ and two alkanes, which it binds too weakly or not at all. In rev-vdW-DF2, 7 differences between them of over 0.2 eV (0.61 on average) were 25% off, and 100% had the right sign. So rev-vdW-DF2 missed our pass mark (0.2 eV and 25%, with differences under 50% off and 85% right in sign). Trends between faces are barely tested. No measured case had a halogen, a precursor or a large ligand, or was on Mo or a compound.", "That check is of clean faces. Among spectators only two values were checked, water's binding among O on Ru and CO's barrier to burning among O on Rh (with 0.44 of a layer, against the measured 0.5), and the mean absolute error was 0.18 eV (20% of the mean size) in rev-vdW-DF2, 0.33 (37%) in r²SCAN+rVV10, 0.18 (21%) in optB88-vdW and 0.27 (30%) in RPBE. These are too few for a pass.", "A lower arrangement may exist. A fragment that is no step's reactant has seldom had such a start.", "Of 161 random states and tops on covered faces, a search twice as long from another seed found one lower by over 0.1 eV for 29 (18%), by 1.12 eV at most, and only a higher one for 25. It found one for 1 of the 2 that had none.", "In 14 random cases with no spin in the narrower cells, VASP's r²SCAN+rVV10 gave the saddles' heights over their two ends within 0.008 eV of this program's on average (1.0% of their mean size), and 0.04 eV at worst."], "search": "The learned potential PET-MAD relaxed 120 starts, and then 64 changes to the lowest. Some were set aside, as two spectators came within bonding distance (5 starts); it bonded to a spectator (2 starts); one of the slab's atoms left its site (1 start). Another learned potential relaxed the lowest again. DFT relaxed 3 of the proposed structures.", "reaction": "CH4(g) + NH3(g) → CH2N* + 2.5 H2(g)", "its_energy_eV": {"covered": {"rev-vdW-DF2": 0.11, "r²SCAN+rVV10": 0.2, "optB88-vdW": -0.16, "RPBE": 0.97, "range": "1.13 eV, 314% of their mean size (0.36 eV without RPBE)", "signs": "differ"}, "clean": {"rev-vdW-DF2": 0.51, "r²SCAN+rVV10": 0.64, "optB88-vdW": 0.35, "RPBE": 1.15}}, "rise_from_the_clean_face_eV": {"rev-vdW-DF2": -0.4, "r²SCAN+rVV10": -0.44, "optB88-vdW": -0.51, "RPBE": -0.17, "range": "0.34 eV, 89% of their mean size (0.11 eV without RPBE)", "signs": "agree"}, "in_rev-vdW-DF2": {"bonded": "C to 1 Al; N to 2 Al", "bonded_on_the_clean_face": "C to 1 Al; N to 2 Al", "bonds_to_the_slab_Å": {"C1–Al(s)": [2.0], "N4–Al(s)": [1.81, 1.84]}, "own_bonds_Å": {"C1–H2": 1.11, "C1–H3": 1.11, "C1–N4": 1.48}, "bader_charge_e": -2.17, "bader_charges_e": {"C1": -0.34, "H2": -0.01, "H3": -0.01, "N4": -1.81}, "work_function_eV": {"the_layer_alone": 4.26, "with_it": 4.11}, "to_the_nearest_spectators_Å": ["N4–N(l) 3.13", "N4–N(l) 3.26", "C1–N(l) 3.33"], "structure_Å": "C1 0.00 0.00 1.23; H2 0.07 0.85 1.93; H3 0.15 -0.91 1.85; N4 1.03 0.11 0.18; Al(s) -1.79 -0.05 0.35; Al(s) 1.29 1.57 -0.86; Al(s) 2.15 -1.16 -0.53; N(l) 0.41 3.14 -0.28; N(l) 3.87 -1.49 0.05; N(l) -2.53 1.54 -0.28"}, "doubts": ["Some of these results are doubtful; see the notes after them."], "notes_on_the_results": {"doubts": ["CH2N*, with the layer, moves an atom of the slab by about 2.0 Å, so it doesn't simply lie on the face as that was cut."]}, "run_times": ["a search for a fragment's layers with the learned potential PET-MAD (112 atoms): 2,345 s on 16 vCPUs (AMD EPYC).", "anneals by molecular dynamics, and relaxations with a learned potential, and not DFT (100 atoms): 89 s on one shared H100.", "relaxations with a learned potential, and not DFT, 2 runs (100 to 104 atoms): 1 s each on one shared H100.", "rev-vdW-DF2 relaxation of a slab in our DFT code, 8 runs (100 to 104 atoms): 64 to 348 s each on 16 vCPUs (AMD EPYC, Intel Xeon).", "rev-vdW-DF2 single point on a slab in our DFT code, with a search for lower electronic states, 3 runs (100 to 104 atoms): 33 to 334 s each on 16 vCPUs (AMD EPYC).", "a search for a fragment's poses with the learned potential PET-MAD (92 atoms): 264 s on 16 vCPUs (AMD EPYC).", "a search for a fragment's poses among spectators with the learned potential PET-MAD (104 atoms): 793 s on 16 vCPUs (Intel Xeon).", "r²SCAN+rVV10 single point on a slab in our DFT code, with a search for lower electronic states, 2 runs (100 to 104 atoms): 102 to 114 s each on 16 vCPUs (AMD EPYC).", "optB88-vdW single point on a slab in our DFT code, with a search for lower electronic states, 2 runs (100 to 104 atoms): 43 to 56 s each on 16 vCPUs (AMD EPYC).", "RPBE single point on a slab in our DFT code, with a search for lower electronic states, 2 runs (100 to 104 atoms): 30 to 62 s each on 16 vCPUs (AMD EPYC).", "rev-vdW-DF2 force constants of an adsorbate by finite differences in our DFT code (104 atoms): 564 s on 16 vCPUs (AMD EPYC)."]}